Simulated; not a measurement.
{"formula": "Sc2O3", "space_group": "R-3c", "property": "Seebeck coefficient against doping and temperature", "of": {"carriers": "holes"}, "method": {"name": "Boltzmann equation at a constant relaxation time, on HSE06's bands with spin–orbit coupling, as our own script fitted them to its levels and r²SCAN's", "program": "The DFT code and BoltzTraP2 26.3.1", "known_error": "In our only tests with gaps over 1 eV in r²SCAN, on three oxides and TiCoSb, whose gaps reach 2.2 eV, it fell short of all 14 measured coefficients, typically by a third."}, "notes": ["BoltzTraP2 interpolated the bands from 220 k-points that symmetry leaves distinct, and misses further points near the edges by about 2 meV.", "Each mass is that of one parabolic band with as many holes and the same conductivity or Seebeck coefficient.", "The values without an axis are for grains of all orientations side by side.", "While one sign of carrier conducts, the coefficient depends on how the relaxation time changes with energy, and not on its length. The second set of values has scattering in proportion to the density of states, which in doped crystals missed measurements by more, nearly always falling short, and sometimes had the wrong sign.", "Doping only moves the Fermi level in the static crystal's bands, which is crude at 10²¹ per cm³. Phonon drag and polarons are left out, and whether the crystal can be so doped or so heated isn't calculated.", "The remaining notes are on the crystal's structure and ground state.", "The gap in r²SCAN is typically 20 to 30% too narrow, by our tests."], "caution": "Some of these results are doubtful; see the notes after them.", "structure": {"cell": {"a": 5.333, "c": 14.222}, "sites": [["Sc", "12c", 0, 0, 0.1441], ["O", "18e", 0.2992, 0, 0.25]], "relaxed_in": "r²SCAN", "starting_structure": "a calculated one from the Materials Project"}, "values": {"net_doping_per_cm3": [1e+18, 1e+19, 1e+20, 1e+21], "seebeck_coefficient_microvolt_per_K": {"300 K": [777, 580, 387, 219], "600 K": [886, 688, 490, 295], "900 K": [918, 719, 521, 323]}, "seebeck_coefficient_with_scattering_by_density_of_states_microvolt_per_K": {"300 K": [598, 401, 212, 91], "600 K": [777, 579, 383, 208], "900 K": [861, 663, 466, 276]}, "seebeck_coefficient_by_axis_microvolt_per_K": {"a": {"300 K": [778, 580, 385, 214], "600 K": [887, 689, 491, 296], "900 K": [920, 722, 523, 325]}, "c": {"300 K": [777, 580, 389, 224], "600 K": [886, 687, 489, 294], "900 K": [915, 717, 519, 320]}}, "conductivity_over_relaxation_time_1e18_per_ohm_m_s": {"300 K": [0.0059, 0.058, 0.57, 5.2], "600 K": [0.0049, 0.049, 0.49, 4.8], "900 K": [0.0043, 0.043, 0.43, 4.3]}, "conductivity_over_relaxation_time_by_axis_1e18_per_ohm_m_s": {"a": {"300 K": [0.0047, 0.047, 0.46, 4.2], "600 K": [0.0039, 0.039, 0.39, 3.9], "900 K": [0.0035, 0.035, 0.35, 3.4]}, "c": {"300 K": [0.0081, 0.081, 0.79, 7.3], "600 K": [0.0069, 0.069, 0.69, 6.8], "900 K": [0.006, 0.06, 0.6, 5.9]}}, "fermi_level_below_the_valence_band_top_eV": {"300 K": [-0.15, -0.09, -0.03, 0.04], "600 K": [-0.38, -0.26, -0.14, -0.02], "900 K": [-0.64, -0.46, -0.28, -0.1]}, "conductivity_mass_in_electron_masses": {"300 K": [4.8, 4.8, 4.9, 5.4], "600 K": [5.7, 5.7, 5.7, 5.8], "900 K": [6.5, 6.5, 6.5, 6.6]}, "seebeck_mass_in_electron_masses": {"300 K": [9.0, 9.1, 9.4, 11], "600 K": [10, 10, 10, 11], "900 K": [8.9, 8.9, 8.9, 8.8]}, "highest_power_factor_over_relaxation_time_1e10_W_per_m_K2_s": {"300 K": 25, "600 K": 42, "900 K": 44}, "doping_at_that_power_factor_per_cm3": {"300 K": 1e+21, "600 K": 1e+21, "900 K": 1e+21}, "seebeck_coefficient_at_that_power_factor_microvolt_per_K": {"300 K": 219, "600 K": 295, "900 K": 323}, "gap_of_these_bands_eV": 6.02}, "ground_state": {"method": "r²SCAN", "program": "dft", "energy_above_hull_meV_per_atom": 37, "magnetic_order": "none"}, "notes_on_the_results": {"notes": ["The bands are r²SCAN's, corrected by a fit to HSE06's own levels at 44 k-points. Near the edges the fit misses a point that is left out of it by about 4 meV, on average.", "The bands have a gap of 6.02 eV, against a gap of 4.75 eV in r²SCAN with spin–orbit coupling.", "Within 0.3 eV of their top, the valence bands have maxima at Γ (one valley), at Γ (one valley, 0.08 eV lower) and at Γ (one valley, 0.12 eV lower).", "The highest power factor is sought among the dopings of 10¹⁷ to 10²¹ per cm³ that give the coefficient the carriers' own sign, and leave the Fermi level within 0.5 eV of the gap. At 300, 600 and 900 K it is still rising at one of those limits.", "The remaining notes are on the crystal's structure and ground state.", "The crystal lies 37 meV per atom above another structure of this formula, a measured one (COD 4501808) in space group Ia-3."]}, "run_times": {"this_property": ["r²SCAN+SOC single point with band energies, 4 runs (10 atoms, 108 k-points): from 6 s (bands at 23 k-points) to 15 s (bands at 100 k-points) on 16 vCPUs, summing to 43 s.", "r²SCAN+SOC single point with band energies, 2 runs (10 atoms, 108 k-points): 10 s (bands at 3 k-points) and 11 s (bands at 10 k-points) on 4 vCPUs.", "Gaussian-process model of a hybrid's correction to the bands, 3 runs: 1 to 2 s each on 4 vCPUs (AMD EPYC), summing to 4 s.", "HSE06+SOC single point with band energies, 2 runs (10 atoms, 50 k-points, light settings): 89 s (bands at 15 k-points) and 99 s (bands at 19 k-points) on 16 vCPUs (AMD EPYC).", "BoltzTraP2, band interpolation and Boltzmann transport (10 atoms, 11 bands, 220 irreducible k-points): 9 s on 4 vCPUs (AMD EPYC).", "BoltzTraP2, band interpolation and search for valleys (10 atoms, 11 bands, 220 irreducible k-points): 3 s on 4 vCPUs (AMD EPYC).", "Together these used 64 vCPU-minutes."]}}